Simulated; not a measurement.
{"material": "amorphous SiO₂/largely crystalline HfO₂ with an oxide layer of 50% Hg and 50% La", "family": "dipole layers between amorphous silica and largely crystalline hafnia", "design": {"dopant": "La", "codopant": "Hg", "share": 50}, "added_cations_1e14_per_cm2": {"Hg": 3.63, "La": 3.63}, "method": "Learned potentials made this structure. NEP89 quenched the two films, and PET-MAD relaxed them, and then, with every mass set to 25 u, melted the middle of the stack at 5000 K, held it at 3200 K for 4.5 ps, cooled it to 1400 K in 9 ps and then to 100 K, and relaxed it. r²SCAN at 500 eV (PAW, Γ point, dipole correction) then relaxed it for up to 12 steps, towards 0.12 eV/Å. Atoms tagged 0 stayed where the potentials put them, and those tagged 2 moved as one body. The undoped stacks' and crystalline oxides' values were calculated beforehand in the DFT code, with the same PAW files. A threshold shift is the vacuum step of a blank, which is the same stack with a layer of HfO₂, less this stack's.", "check_against_measurements": "This method missed its check: for six elements, differences between mean shifts were 0.32 V off, where 0.25 was allowed and predicting no change gives 0.44. That supports a large change's direction, and not its size. The other quantities are unchecked. No measured shift was compared for Hg.", "limits": "There is no silicon channel, gate metal or fixed charge, and the layer was put at the interface by hand. The potentials have no explicit long-range electrostatics. PET-MAD's energies favour large dipoles more than r²SCAN's do, so it probably exaggerates differences between layers. The slab's free faces can set its gap. The melt's height is fixed by an assumed volume for each oxide, which the added thickness mostly repeats.", "note": "This is one small glass. Its step scatters from glass to glass by 0.6 to 1.2 V, depending on the layer, so only the mean of many is a prediction. A state's shares are as the DFT code divides it among the atoms, and another division would give other shares.", "zero_of_the_shifts": "The blank only adds HfO₂ to HfO₂, which should shift nothing, yet its vacuum step lies 0.26 ± 0.05 V from that of the stack with no layer, for an unknown cause. So the zero of these shifts is unsure by about that much, and those from the blank were mostly more negative than the measured ones.", "r2SCAN": {"vacuum_step_hafnia_less_silica_eV": -0.574, "slab_gap_eV": 3.103, "highest_filled_state_shares": {"O": 0.95, "Si": 0.0, "Hf": 0.05, "La": 0.0, "Hg": 0.0}, "lowest_empty_state_shares": {"O": 0.52, "Si": 0.02, "Hf": 0.02, "La": 0.04, "Hg": 0.39}, "threshold_shift_V": -1.353, "largest_force_left_eV_per_angstrom": 0.495, "dopants": {"Hg": {"effective_coordination_number": 2.28, "oxygen_bond_angstrom": 2.052, "share_of_its_oxygens_on_Si": 0.56, "share_of_its_oxygens_on_Hf": 0.44}, "La": {"effective_coordination_number": 4.9, "oxygen_bond_angstrom": 2.385, "share_of_its_oxygens_on_Si": 0.65, "share_of_its_oxygens_on_Hf": 0.35}}, "Si_O_Si_bridges": 41, "oxygens_on_one_Si": 14, "O_O_bonds": 0}, "structure_from_the_learned_potentials": {"cell_angstrom": [10.5, 10.5, 29.0], "elements": "O O O O Si O O Si Si Si O O Si O O O O Si Si O O O O O Si Si O Si O O O O O Si Si Si O Si Si Si Si O O O O O O Si O O O O O O O O O O Si Si Si O O Si O O Si O O O Si O O O O O Hf O O Hf O O O O Hf O O O O O O O Hf O Hf O Hf O O Hf O O Hf Hf Hf Hf O Hf Hf O O Hf O O Hf O O O O O O Hf Hf O Hf O O O O O Hf Hf Hf O O Hf O Hf O O Hf O O O O La La Hg Hg O La O O O O O O O La Hg O Hg", "tags": "101101000001100010010001011001010111111110001101100101011110111010010001211112222122122111112211122211121112211212122121211121121212222212211222111111111111111111", "positions_angstrom": [[0.109, 2.303, 14.832], [8.428, 9.501, 7.219], [1.144, 2.737, 9.474], [5.762, 3.664, 14.357], [6.46, 1.243, 5.743], [8.665, 8.434, 12.147], [7.334, 5.438, 5.46], [0.918, 10.482, 6.257], [5.293, 10.36, 7.987], [8.407, 6.592, 5.918], [3.147, 2.494, 5.826], [8.264, 2.481, 18.487], [7.543, 8.152, 11.016], [2.041, 4.934, 5.796], [6.105, 4.55, 7.709], [6.341, 0.931, 7.335], [5.136, 10.378, 9.61], [0.314, 2.493, 8.069], [7.405, 8.448, 7.915], [1.778, 9.258, 9.959], [0.814, 1.424, 6.979], [8.409, 8.034, 5.088], [5.873, 8.886, 7.526], [5.006, 5.273, 9.915], [0.693, 5.272, 6.664], [4.933, 9.639, 11.058], [6.301, 1.957, 12.11], [3.574, 0.929, 5.871], [9.287, 2.164, 8.463], [5.25, 2.734, 9.544], [3.861, 0.274, 7.347], [4.244, 10.383, 12.294], [2.281, 0.068, 5.359], [0.443, 9.238, 9.022], [6.192, 5.101, 13.938], [9.288, 2.25, 15.86], [5.722, 6.303, 14.959], [0.66, 6.333, 9.402], [9.043, 1.268, 9.755], [4.856, 6.149, 16.368], [2.518, 8.051, 10.787], [7.872, 6.982, 7.41], [10.147, 10.115, 5.308], [5.003, 0.852, 5.073], [6.308, 8.986, 11.639], [10.302, 7.751, 9.381], [0.218, 3.897, 7.328], [6.468, 2.428, 10.61], [0.539, 3.822, 12.202], [9.927, 5.966, 5.893], [1.153, 6.205, 7.891], [7.266, 6.566, 10.801], [7.592, 0.254, 5.082], [4.097, 8.25, 10.71], [3.555, 4.084, 7.836], [7.464, 1.272, 9.98], [5.608, 5.517, 12.467], [7.14, 3.965, 10.832], [0.312, 3.536, 10.67], [6.264, 4.364, 6.078], [6.239, 5.352, 10.981], [9.927, 10.4, 9.609], [10.408, 5.007, 9.97], [4.898, 4.13, 8.75], [9.617, 2.299, 10.92], [6.743, 2.852, 5.628], [3.355, 4.049, 6.211], [2.014, 6.61, 10.245], [0.94, 9.397, 7.461], [4.732, 4.597, 5.522], [8.635, 9.6, 5.61], [7.67, 8.672, 9.486], [4.483, 9.553, 22.112], [5.812, 9.855, 14.79], [0.533, 4.299, 20.012], [4.168, 4.713, 16.463], [9.559, 4.251, 18.514], [7.252, 0.807, 23.872], [1.954, 9.552, 21.906], [0.712, 2.554, 23.494], [7.251, 7.81, 23.883], [5.7, 6.349, 17.773], [7.251, 4.302, 23.878], [4.808, 4.308, 23.92], [4.276, 0.866, 18.358], [4.808, 7.802, 23.923], [4.487, 2.556, 22.107], [8.349, 7.743, 20.232], [8.277, 0.761, 20.332], [8.297, 4.352, 20.241], [3.056, 4.237, 20.246], [3.041, 9.57, 18.249], [5.957, 2.554, 23.501], [9.73, 9.553, 22.115], [4.208, 4.19, 18.446], [3.195, 6.109, 18.508], [6.822, 2.588, 19.798], [4.81, 0.806, 23.923], [7.203, 6.062, 21.923], [5.955, 9.553, 23.504], [7.862, 5.206, 13.87], [3.118, 7.927, 20.26], [9.58, 0.843, 18.75], [0.706, 6.054, 23.497], [1.664, 2.554, 19.822], [1.738, 9.542, 19.832], [0.309, 9.516, 18.201], [3.368, 7.804, 22.392], [5.951, 6.055, 23.504], [1.946, 9.453, 14.572], [5.75, 0.797, 19.939], [8.616, 7.806, 22.405], [0.291, 6.02, 18.196], [7.201, 9.555, 21.919], [6.966, 6.08, 19.747], [4.486, 6.056, 22.104], [10.064, 4.308, 23.925], [9.148, 7.989, 16.428], [2.005, 7.807, 23.87], [5.626, 9.66, 17.977], [9.732, 6.058, 22.111], [1.669, 6.022, 19.795], [6.864, 9.603, 19.82], [3.109, 0.812, 20.168], [3.372, 4.305, 22.389], [5.762, 4.431, 19.802], [5.489, 2.536, 18.163], [1.958, 2.556, 21.906], [5.795, 7.822, 19.889], [2.005, 4.301, 23.863], [4.275, 7.917, 18.498], [3.373, 0.804, 22.389], [8.619, 4.306, 22.404], [10.065, 0.806, 23.923], [9.734, 2.558, 22.111], [0.71, 9.552, 23.496], [0.57, 0.744, 20.126], [8.622, 0.805, 22.401], [2.005, 0.802, 23.86], [9.22, 3.763, 16.457], [9.59, 7.682, 18.563], [1.955, 6.06, 21.91], [10.062, 7.802, 23.927], [7.207, 2.56, 21.917], [0.274, 2.491, 18.301], [7.503, 9.825, 16.204], [8.91, 3.161, 13.084], [0.103, 8.261, 12.4], [1.149, 9.43, 16.347], [8.036, 1.874, 14.831], [5.236, 1.488, 14.101], [2.956, 2.587, 18.268], [3.78, 1.103, 16.181], [9.371, 0.839, 16.678], [3.987, 7.533, 16.346], [8.303, 6.008, 18.267], [0.581, 7.794, 20.001], [8.295, 9.572, 18.407], [3.955, 8.619, 14.124], [1.962, 1.827, 15.644], [2.101, 8.08, 12.363], [8.632, 6.435, 15.314]]}, "structure_after_r2SCAN": {"cell_angstrom": [10.5, 10.5, 29.0], "elements": "O O O O Si O O Si Si Si O O Si O O O O Si Si O O O O O Si Si O Si O O O O O Si Si Si O Si Si Si Si O O O O O O Si O O O O O O O O O O Si Si Si O O Si O O Si O O O Si O O O O O Hf O O Hf O O O O Hf O O O O O O O Hf O Hf O Hf O O Hf O O Hf Hf Hf Hf O Hf Hf O O Hf O O Hf O O O O O O Hf Hf O Hf O O O O O Hf Hf Hf O O Hf O Hf O O Hf O O O O La La Hg Hg O La O O O O O O O La Hg O Hg", "tags": "101101000001100010010001011001010111111110001101100101011110111010010001211112222122122111112211122211121112211212122121211121121212222212211222111111111111111111", "positions_angstrom": [[-0.599, 1.904, 15.049], [8.428, 9.501, 7.219], [1.076, 2.743, 9.515], [4.687, 3.431, 14.139], [6.46, 1.243, 5.743], [8.56, 8.536, 12.11], [7.334, 5.438, 5.46], [0.918, 10.482, 6.257], [5.293, 10.36, 7.987], [8.407, 6.592, 5.918], [3.147, 2.494, 5.826], [7.301, 1.946, 18.62], [7.408, 8.19, 11.048], [2.041, 4.934, 5.796], [6.105, 4.55, 7.709], [6.341, 0.931, 7.335], [5.088, 10.372, 9.587], [0.314, 2.493, 8.069], [7.405, 8.448, 7.915], [1.659, 9.251, 10.009], [0.814, 1.424, 6.979], [8.409, 8.034, 5.088], [5.873, 8.886, 7.526], [4.951, 5.296, 9.882], [0.693, 5.272, 6.664], [4.794, 9.609, 11.005], [6.475, 1.97, 12.12], [3.574, 0.929, 5.871], [9.287, 2.164, 8.463], [5.204, 2.737, 9.565], [3.861, 0.274, 7.347], [4.044, 10.466, 12.122], [2.281, 0.068, 5.359], [0.381, 9.214, 9.008], [5.573, 4.722, 13.937], [8.474, 1.803, 15.922], [5.194, 5.828, 15.125], [0.584, 6.322, 9.395], [8.98, 1.237, 9.711], [4.203, 5.676, 16.442], [2.415, 8.062, 10.852], [7.872, 6.982, 7.41], [10.147, 10.115, 5.308], [5.003, 0.852, 5.073], [6.182, 9.053, 11.641], [10.222, 7.73, 9.294], [0.218, 3.897, 7.328], [6.459, 2.454, 10.588], [0.332, 3.788, 12.236], [9.927, 5.966, 5.893], [1.153, 6.205, 7.891], [7.096, 6.6, 10.979], [7.592, 0.254, 5.082], [3.989, 8.223, 10.621], [3.555, 4.084, 7.836], [7.393, 1.296, 9.879], [5.335, 5.385, 12.468], [7.062, 4.009, 10.818], [0.176, 3.522, 10.69], [6.264, 4.364, 6.078], [6.099, 5.352, 11.041], [9.839, 10.365, 9.56], [10.325, 4.99, 9.95], [4.898, 4.13, 8.75], [9.523, 2.233, 10.911], [6.743, 2.852, 5.628], [3.355, 4.049, 6.211], [1.856, 6.622, 10.351], [0.94, 9.397, 7.461], [4.732, 4.597, 5.522], [8.635, 9.6, 5.61], [7.594, 8.624, 9.498], [3.463, 8.978, 22.242], [5.158, 9.574, 14.857], [-0.421, 3.719, 20.186], [3.541, 4.23, 16.608], [8.618, 3.677, 18.741], [6.232, 0.232, 24.002], [0.934, 8.976, 22.036], [-0.308, 1.978, 23.624], [6.232, 7.234, 24.014], [4.922, 6.0, 17.895], [6.232, 3.727, 24.008], [3.789, 3.732, 24.05], [3.346, 0.248, 18.519], [3.788, 7.226, 24.053], [3.468, 1.98, 22.237], [7.348, 7.192, 20.362], [7.282, 0.204, 20.44], [7.291, 3.77, 20.398], [2.089, 3.65, 20.335], [2.08, 8.975, 18.36], [4.937, 1.979, 23.631], [8.71, 8.978, 22.245], [3.255, 3.58, 18.511], [2.294, 5.516, 18.588], [5.853, 2.021, 19.926], [3.79, 0.231, 24.053], [6.183, 5.487, 22.053], [4.936, 8.978, 23.634], [7.218, 4.548, 14.033], [2.121, 7.32, 20.368], [8.593, 0.29, 18.854], [-0.313, 5.479, 23.627], [0.707, 1.966, 19.935], [0.762, 8.974, 19.947], [-0.666, 8.975, 18.322], [2.349, 7.228, 22.522], [4.932, 5.479, 23.634], [0.764, 9.055, 14.613], [4.759, 0.211, 20.089], [7.596, 7.23, 22.535], [-0.624, 5.441, 18.36], [6.182, 8.98, 22.049], [5.99, 5.536, 19.879], [3.466, 5.48, 22.234], [9.044, 3.732, 24.055], [8.326, 7.343, 16.613], [0.985, 7.232, 24.0], [4.67, 9.069, 18.122], [8.712, 5.482, 22.241], [0.755, 5.452, 19.91], [5.891, 9.021, 19.957], [2.122, 0.232, 20.286], [2.352, 3.73, 22.519], [4.79, 3.885, 19.837], [4.53, 1.922, 18.295], [0.939, 1.981, 22.036], [4.789, 7.26, 20.079], [0.985, 3.726, 23.993], [3.335, 7.334, 18.626], [2.354, 0.229, 22.519], [7.6, 3.731, 22.534], [9.045, 0.23, 24.053], [8.715, 1.982, 22.241], [-0.31, 8.976, 23.626], [-0.426, 0.17, 20.238], [7.602, 0.23, 22.531], [0.985, 0.226, 23.99], [8.359, 3.278, 16.637], [8.654, 7.115, 18.734], [0.936, 5.485, 22.04], [9.043, 7.227, 24.058], [6.187, 1.984, 22.047], [-0.688, 1.924, 18.436], [6.649, 9.043, 16.329], [8.686, 2.941, 13.094], [-0.019, 8.308, 12.458], [0.016, 8.913, 16.417], [7.398, 1.675, 14.71], [5.076, 1.246, 13.846], [1.999, 1.971, 18.328], [2.924, 0.31, 16.185], [8.35, 0.371, 16.716], [3.235, 7.005, 16.381], [7.391, 5.419, 18.442], [-0.385, 7.236, 20.143], [7.343, 9.002, 18.544], [3.064, 8.704, 14.699], [1.202, 1.235, 15.738], [2.039, 8.169, 12.438], [7.995, 5.479, 15.802]]}, "run_times": ["melt and quench of 2 cells with the learned potential PET-MAD, 64 runs (162 atoms): 2,483 to 5,645 s each on 4 vCPUs (AMD EPYC, Intel Xeon).", "r²SCAN relaxation, 117 runs (162 atoms): 129 to 1,489 s each on 16 vCPUs (AMD EPYC, Intel Xeon).", "HSE06 single point, 3 runs (162 atoms): 426 to 849 s each on 16 vCPUs (AMD EPYC, Intel Xeon)."]}